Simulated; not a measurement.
{"property": "XPS core-level shifts at a defect", "host": "SiGe, ordered as zinc blende (the real alloy is random)", "formula": "SiGe", "space_group": "F-43m", "defect": "an interstitial Zn", "symbol": "Zn_i(0)", "charge": 0, "series": ["Core-level shifts of Zn in SiGe, ordered as zinc blende (the real alloy is random)", "Core-level shifts of the host's atoms around an interstitial guest in SiGe, ordered as zinc blende (the real alloy is random)"], "method": "Every value is calculated by DFT, and not measured, in the plane-wave PAW program VASP 6.6.1. The cell has 216 sites, on a lattice from r²SCAN in our DFT code, with one mean-value k-point, a cutoff of 410 eV, a finer grid for the density than usual and the PAW files Ge_GW, Si_GW and Zn. The Ge that gets a hole has Ge_d_GW instead, whose d shell is in the valence, both with the hole and without, but not in the relaxation or the table of atoms. The start is the lowest state of this charge in an earlier search of many sites, shapes and spins, in r²SCAN and HSE06. Its relaxation is in the meta-GGA r²SCAN, as a closed shell. That state's bonds, charges and core levels are used to choose at most three atoms, within 5.5 Å of the defect. On that structure, r²SCAN, the screened hybrid HSE06 and the GGA PBEsol give each one's binding energy as the difference of two total energies (ΔSCF), without and with a whole core hole. Its electron leaves the cell, the valence electrons relax, and the atoms and the other core electrons are held. The hole has no spin, and there is no spin–orbit coupling. Such an energy holds a constant of the PAW file, so only its shift is given, from a reference in the same supercell. Our own code aligns each cell with the perfect one by its far atoms' core levels, and takes out the potential of a charged defect's images, as Kumagai and Oba's point charges (Phys. Rev. B 89, 195205) in the crystal's calculated static permittivity. Bader charges are from critic2, with the smooth valence density summed in the whole density's basins, so they can differ from all-electron ones. The warm-ups start from neutral atoms' density, which in a charged cell draws a harmless warning from VASP's mixer (BRMIX).", "definitions": "A positive shift is to a higher binding energy. It's that between two peaks of one sample, with one Fermi level, in the limit of few defects. A defect that moves the Fermi level also moves all the peaks together, which isn't counted. A charged defect's own potential is counted, with no screening by free carriers or by a nearby defect of the other sign. The initial-state part is from the Kohn–Sham core level in the ground state, and the screening part is the rest, which is negative where the electrons screen the hole better than at the reference. The final state is the one that an SCF with a closed shell reached, and there are no satellites, widths or intensities. Few atoms lie beside a dilute defect, so a shift doesn't show that its peak could be seen. A small v is a vacancy.", "lab_check": "This method missed its lab check, whose mark was a mean miss of 25%. On 36 shifts of a host's atom with one or two known bonds changed, r²SCAN's mean miss was 0.63 eV, or 56% of the measured shifts' mean size (59% in HSE06 and 52% in PBEsol). Of the 34 that were measured at 0.3 eV or more, it gave 33 the right sign and 1 almost no shift, but it gave the smaller shift of Si–H in silicon the wrong sign. All are lines of O, C, Si, Ge or As, so no metal's line was checked, and none was measured at a lone defect in a bulk crystal. They are of the same bond at a surface, at an interface or in a film, where its strain, screening and charge differ. Our shift was too large in 13 of the 14 where our defect was charged (mostly O–H), and too small in 15 of the 22 where it was neutral. On 6 shifts between two forms of a guest, mostly in heavily doped or implanted samples, r²SCAN's mean miss was 2.55 eV (89%), with every sign right. Most of that miss is from two shifts in SiO₂ between forms of opposite charge, which it made about 2.5 times too large.", "known_error": "In our tests in r²SCAN, a cell about twice as large moved 35 shifts at 16 charged defects by a mean 0.02 eV (1.5% of their mean size) and at most 0.08, and 12 shifts at 6 neutral ones by a mean 0.04 eV (6%) and at most 0.15, at a deep defect in silicon. A cutoff of 600 eV with harder PAW files for the light elements moved 20 shifts by a mean 0.01 eV (0.7%). Like atoms' core levels in the perfect cells differ by up to 0.04 eV, and mostly by under 0.01, so a shift of under 0.1 eV means little. Searching 47 defects again, with three times the random moves, found a state that was over 0.1 eV lower at 5 of their 154 stable charges (3%), all in oxides.", "notes": ["With one k-point, atoms that should be alike beside a deep defect in silicon can differ in their places and shifts, and the most shifted of them is the one given. This host's narrow gap probably gives it the same error.", "In our tests on a few gas molecules, the frozen core of this PAW file for Si made Si 2p shifts about 10% larger than all-electron ΔSCF's in PySCF with bonds to F or Cl, and about 20% with bonds to O."], "lines": [{"line": "Zn 2p", "atom": "Zn1", "which": "the defect's own Zn", "neighbours_in_r²SCAN": "4 Si at 2.47 Å and 6 Ge at 2.82 to 2.84 Å", "against": "the line of Zn_Si(-2) in the same crystal", "shift_eV": {"r²SCAN": 1.45, "HSE06": 1.43, "PBEsol": 1.3}, "agreement_between_methods": "The three methods agree on the sign. They span 0.15 eV, or 11% of their mean size.", "parts_in_r²SCAN_eV": {"initial_state": 1.53, "screening": -0.08}, "alignment_and_images_included_in_r²SCAN_eV": 0.43, "reference_sites_in_r²SCAN": [{"neighbours": "4 Ge at 2.38 Å"}]}, {"line": "Si 2p", "atom": "Si5", "which": "the Si whose bonds the defect changes most, or one of several such, which is on or near a site of its own, 2.5 Å from the nearest part of the defect", "neighbours_in_r²SCAN": "4 Ge at 2.41 to 2.46 Å and 1 Zn at 2.47 Å", "against": "the line of Si in the perfect crystal", "shift_eV": {"r²SCAN": 0.12, "HSE06": 0.13, "PBEsol": 0.12}, "agreement_between_methods": "The three methods agree on the sign. They span 0.01 eV, or 8% of their mean size.", "parts_in_r²SCAN_eV": {"initial_state": 0.19, "screening": -0.07}, "alignment_and_images_included_in_r²SCAN_eV": 0.03, "reference_sites_in_r²SCAN": [{"neighbours": "4 Ge at 2.40 Å", "Bader_charge_e": 0.35}]}, {"line": "Ge 2p", "atom": "Ge8", "which": "of the Ge at and around the defect, the one with the largest initial-state shift, which is on or near a site of its own, 2.8 Å from the nearest part of the defect", "neighbours_in_r²SCAN": "4 Si at 2.39 to 2.46 Å and 1 Zn at 2.82 Å", "against": "the line of Ge in the perfect crystal", "shift_eV": {"r²SCAN": 0.06, "HSE06": 0.06, "PBEsol": 0.06}, "agreement_between_methods": "The three methods agree that it's within 0.1 eV of zero. They span 0.00 eV.", "parts_in_r²SCAN_eV": {"initial_state": 0.13, "screening": -0.07}, "alignment_and_images_included_in_r²SCAN_eV": 0.03, "reference_sites_in_r²SCAN": [{"neighbours": "4 Si at 2.40 Å", "Bader_charge_e": -0.35}]}], "structure_in_r²SCAN": {"shape": "One Zn lies between the sites, with 4 Si at 2.47 Å and 6 Ge at 2.82 to 2.84 Å.", "largest_force_eV_per_Å": 0.03, "triplet_above_the_closed_shell_at_this_structure_and_k_point_eV": 0.64, "nearest_and_most_shifted_atoms": {"columns": "atom, x, y and z (Å from the defect's middle), and initial-state shift (eV; Ge 2p, Si 2p and Zn 2p) from its own site in the perfect crystal, or for one of the defect's own atoms from its reference. The initial-state shifts of Ge are rough here, with the d shell frozen, which has moved them by up to 0.6 eV, or more than their size", "rows": ["Zn1 0.000 0.000 0.000 +1.53", "Si2 -1.423 1.423 1.432 +0.16", "Si3 1.432 1.424 -1.423 +0.16", "Si4 -1.424 -1.432 -1.423 +0.16", "Si5 1.427 -1.426 1.427 +0.19", "Ge6 -2.822 -0.006 0.007 +0.16", "Ge7 0.006 -0.006 -2.822 +0.16", "Ge8 0.007 2.823 0.007 +0.16", "Ge9 0.003 -2.835 0.003 +0.15", "Ge10 2.836 -0.003 0.003 +0.15", "Ge11 0.003 -0.002 2.837 +0.15", "Si12 -1.392 4.175 -1.391 +0.03", "Si13 -4.174 1.393 -1.392 +0.03", "Si14 -1.393 1.393 -4.174 +0.03", "Si15 1.401 -1.401 -4.180 +0.03", "Si16 1.401 4.180 1.401 +0.03"]}, "references": {"Zn_Si(-2)": "One Zn lies on a 4-fold site of Si, with 4 Ge at 2.38 Å."}, "primitive_cell_Å": ["2.7734 -2.7734 0.0000", "-2.7734 0.0000 -2.7734", "2.7734 2.7734 0.0000"], "supercell_matrix": [[3, 6, 3], [3, 0, 3], [3, 0, -3]], "nearest_image_Å": 16.6}, "run_times": ["r²SCAN relaxation in VASP, with core levels and a triplet's single point, 2 runs (216 to 217 atoms): 1,503 to 2,283 s each on 16 vCPUs (AMD EPYC).", "r²SCAN relaxation of the perfect cell in VASP, with core levels (216 atoms): 697 s on 16 vCPUs (AMD EPYC).", "r²SCAN single point in VASP, and its Bader charges in critic2, 3 runs (216 to 217 atoms): 776 to 1,130 s each on 16 vCPUs (AMD EPYC).", "r²SCAN single points without a core hole and with each, in VASP, from a semilocal warm-up, 5 runs (216 to 217 atoms): 925 to 4,156 s each on 16 vCPUs (AMD EPYC, Intel Xeon).", "HSE06 single point without a core hole, in VASP, from a semilocal warm-up, 5 runs (216 to 217 atoms): 1,631 to 2,493 s each on 16 vCPUs (AMD EPYC, Intel Xeon).", "HSE06 single point with a core hole, in VASP, from a semilocal warm-up, 6 runs (216 to 217 atoms): 1,538 to 2,589 s each on 16 vCPUs (AMD EPYC, Intel Xeon).", "PBEsol single points without a core hole and with each, in VASP, from a semilocal warm-up, 5 runs (216 to 217 atoms): 280 to 1,702 s each on 16 vCPUs (AMD EPYC, Intel Xeon).", "PBEsol single point without a core hole, in VASP, from a semilocal warm-up (216 atoms): 227 s on 16 vCPUs (Intel Xeon)."]}